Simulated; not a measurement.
{"formula": "CaHfPd6", "space_group": "P4/mmm", "property": "electric field gradients and quadrupole couplings", "method": {"name": "r²SCAN", "program": "our DFT code", "known_error": "In our tests on 74 crystals, 83 quadrupole couplings of various elements lay typically 10% from the measured ones, and within 25% four times in five, though small ones can be far off."}, "notes": ["The gradients are for atoms at rest. Vzz is the tensor's principal value of largest size. A coupling is the size of eQVzz/h, for the isotope's tabulated quadrupole moment Q (Stone, IAEA, INDC(NDS)-0833, 2021). A site's number counts its element's sites in the structure's order.", "Spin–orbit coupling is left out, which can move the gradients at and beside Hf. In our tests it moved some heavy elements' by next to nothing, and Bi's in Bi₂Se₃ by over half."], "caution": "Some of these results are doubtful; see the notes after them.", "structure": {"cell": {"a": 4.037, "c": 8.076}, "sites": [["Ca", "1a", 0, 0, 0], ["Hf", "1b", 0, 0, 0.5], ["Pd", "1c", 0.5, 0.5, 0], ["Pd", "1d", 0.5, 0.5, 0.5], ["Pd", "4i", 0, 0.5, 0.264]], "relaxed_in": "r²SCAN", "starting_structure": "a calculated one, made by putting other elements into a structure from the Materials Project or the Crystallography Open Database and relaxing it with the learned potential PET-OMat"}, "values": {"sites": {"Ca": {"Vzz_1e21_V_per_m2": 0.21, "asymmetry": 0.0, "Vzz_axis": "along c", "isotope": "43Ca", "quadrupole_coupling_size_MHz": 0.206, "highest_NQR_line_MHz": 0.044}, "Hf": {"Vzz_1e21_V_per_m2": -1.56, "asymmetry": 0.0, "isotope": "177Hf", "quadrupole_coupling_size_MHz": 127, "highest_NQR_line_MHz": 27.2}, "Pd1": {"Vzz_1e21_V_per_m2": -9.88, "asymmetry": 0.0, "isotope": "105Pd", "quadrupole_coupling_size_MHz": 158, "highest_NQR_line_MHz": 47.3}, "Pd2": {"Vzz_1e21_V_per_m2": -8.04, "asymmetry": 0.0, "isotope": "105Pd", "quadrupole_coupling_size_MHz": 128, "highest_NQR_line_MHz": 38.5}, "Pd3": {"Vzz_1e21_V_per_m2": -9.97, "asymmetry": 0.06, "isotope": "105Pd", "quadrupole_coupling_size_MHz": 159, "highest_NQR_line_MHz": 47.7}}}, "ground_state": {"method": "r²SCAN", "program": "our DFT code", "energy_above_hull_meV_per_atom": 7, "magnetic_order": "none"}, "notes_on_the_results": {"notes": ["The gradient at Pd1, Pd2 and Pd3 is what is left of large parts that cancel. In our repeats of gradients over 0.3 × 10²¹ V/m² that passed our other checks, our DFT code's and VASP's sizes differed by over a quarter at 3 of 36 sites of Pd and 12 of 55 of Pt.", "At Hf, Pd1, Pd2 and Pd3, a coarser mesh of k-points may change the gradient by up to a quarter, or by 0.04 × 10²¹ V/m² where it is small."]}, "run_times": {"this_property": ["Our DFT code, r²SCAN single point with electric field gradients (8 atoms, 2,800 k-points): 18 s on 16 vCPUs (AMD EPYC).", "Our DFT code, r²SCAN single point with electric field gradients (8 atoms, 1,440 k-points): 33 s on 4 vCPUs (AMD EPYC).", "Together these used 7.0 vCPU-minutes."]}}